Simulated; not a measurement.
{"material": "amorphous SiO₂/largely crystalline HfO₂ with an oxide layer of Ta, at 10.9×10¹⁴ cations/cm²", "family": "thinner and thicker dipole layers between amorphous silica and largely crystalline hafnia", "design": {"dopant": "Ta", "codopant": null, "share": 50, "cations": 12}, "added_cations_1e14_per_cm2": {"Ta": 10.88}, "method": "Learned potentials made this structure. NEP89 quenched the two films, and PET-MAD relaxed them, and then, with every mass set to 25 u, melted the middle of the stack at 5000 K, held it at 3200 K for 4.5 ps, cooled it to 1400 K in 9 ps and then to 100 K, and relaxed it. r²SCAN at 500 eV (PAW, Γ point, dipole correction) then relaxed it for up to 12 steps, towards 0.12 eV/Å. Atoms tagged 0 stayed where the potentials put them, and those tagged 2 moved as one body. The undoped stacks' and crystalline oxides' values were calculated beforehand in the DFT code, with the same PAW files. A threshold shift is the vacuum step of a blank, which is the same stack with a layer of HfO₂, less this stack's. The blank's layer has as many cations as this one. What HSE06 adds to the blank is taken from a blank with eight. No cell was tested for whether bonds still join the silica to the hafnia.", "check_against_measurements": "At this dose the method failed its check. With La, Al and Y, mean shifts from the blank were 0.37 V off, where predicting no shift gives 0.29, though the three came out in the measured order. From the stack with no layer, which wasn't the check's zero, they were 0.20 V off. The measured values were interpolated or scaled from other doses, and the other elements and quantities are unchecked at this one. Measured with Ta alone, in other stacks: about +0.1 V from a cap of unknown dose (Sato et al., VLSI Symposium 2008).", "limits": "There is no silicon channel, gate metal or fixed charge, and the layer was put at the interface by hand. The potentials have no explicit long-range electrostatics. PET-MAD's energies favour large dipoles more than r²SCAN's do, so it probably exaggerates differences between layers. The slab's free faces can set its gap. The melt's height is fixed by an assumed volume for each oxide, which the added thickness mostly repeats.", "note": "This is one small glass. Its step scatters from glass to glass by 0.6 to 1.2 V, depending on the layer, so only the mean of many is a prediction. A state's shares are as the DFT code divides it among the atoms, and another division would give other shares.", "zero_of_the_shifts": "The blank only adds HfO₂ to HfO₂, which should shift nothing, yet its vacuum step lies 0.41 ± 0.05 V from that of the stack with no layer, for an unknown cause. So the zero of these shifts is unsure by about that much, and those from the blank were mostly more negative than the measured ones. This layer's mean shift is negative from the blank and positive from the stack with no layer, so the calculation doesn't show which way it moves a threshold.", "threshold_shift_of_all_cells_V": {"mean": -0.365, "standard_error": 0.061, "cells": 128, "mean_from_the_stack_with_no_layer": 0.045}, "r2SCAN": {"vacuum_step_hafnia_less_silica_eV": -1.839, "slab_gap_eV": 3.972, "highest_filled_state_shares": {"O": 0.96, "Si": 0.01, "Hf": 0.01, "Ta": 0.02}, "lowest_empty_state_shares": {"O": 0.33, "Si": 0.01, "Hf": 0.05, "Ta": 0.61}, "threshold_shift_V": -0.084, "largest_force_left_eV_per_angstrom": 0.054, "dopants": {"Ta": {"effective_coordination_number": 4.88, "oxygen_bond_angstrom": 1.921, "share_of_its_oxygens_on_Si": 0.28, "share_of_its_oxygens_on_Hf": 0.37}}, "Si_O_Si_bridges": 42, "oxygens_on_one_Si": 12, "O_O_bonds": 0}, "structure_from_the_learned_potentials": {"cell_angstrom": [10.5, 10.5, 31.0], "elements": "O O O O O O Si O Si Si Si O O O O O Si Si Si O O O O O O Si Si Si O O O Si O O O O Si O O O O Si O O O O Si Si O O Si Si O O Si O O O O O Si Si Si Si O O O Si O O O Si O O Hf O O Hf Hf Hf O O O Hf O O O O Hf O O O Hf O O Hf O O O O Hf O Hf O O Hf O O O O O O Hf Hf Hf O Hf Hf O O O Hf Hf O Hf O O O Hf O Hf O O O O O O O O Hf Hf O O Hf O Ta Ta Ta O O O O Ta Ta O O O Ta Ta O O O O Ta O Ta O O O Ta O Ta O O Ta O O O O O O O O O O O", "tags": "010001100100101110101101100111011110100001101111011100001100000110101010222211121121122122122121222111221222211122111111122211121211212121222211111111111111111111111111111111111111111111", "positions_angstrom": [[2.609, 7.785, 8.081], [7.346, 4.492, 11.904], [5.663, 5.964, 8.298], [4.306, 8.141, 6.133], [8.296, 1.01, 5.969], [7.955, 5.512, 14.617], [7.089, 1.307, 15.201], [8.242, 5.737, 7.293], [5.286, 4.387, 8.232], [9.382, 2.347, 10.855], [10.488, 8.053, 6.247], [6.395, 3.799, 7.222], [3.354, 2.891, 11.361], [2.153, 3.563, 5.513], [5.674, 3.704, 9.654], [1.179, 9.647, 9.394], [3.004, 4.4, 10.948], [8.825, 5.439, 5.806], [1.256, 8.091, 8.937], [3.838, 4.085, 7.57], [4.803, 0.879, 10.182], [4.312, 5.367, 10.892], [0.274, 1.742, 5.802], [6.892, 9.742, 9.923], [3.93, 0.92, 12.837], [6.728, 1.001, 6.3], [0.624, 3.317, 6.047], [2.687, 0.918, 13.886], [7.728, 7.184, 9.557], [10.003, 0.875, 10.569], [6.477, 1.127, 7.927], [5.803, 0.147, 9.102], [3.216, 7.728, 15.024], [5.75, 7.654, 11.113], [5.867, 2.443, 11.93], [6.797, 8.0, 7.317], [1.063, 3.304, 9.078], [1.538, 8.068, 5.729], [9.853, 0.628, 7.997], [2.889, 5.972, 6.057], [6.051, 10.086, 5.876], [1.781, 6.821, 11.659], [1.493, 1.73, 9.063], [4.785, 4.361, 5.153], [1.962, 5.207, 11.899], [2.246, 4.288, 9.53], [4.471, 1.727, 11.539], [0.394, 0.538, 9.246], [9.567, 6.902, 5.509], [10.344, 3.448, 10.141], [7.173, 8.293, 10.67], [4.6, 6.745, 11.724], [9.976, 4.324, 5.477], [4.895, 9.647, 8.197], [7.15, 6.618, 8.11], [6.222, 2.207, 5.316], [5.566, 1.04, 15.644], [0.803, 6.833, 15.767], [7.487, 4.775, 5.044], [0.604, 3.731, 7.601], [3.409, 4.463, 6.036], [5.507, 8.925, 6.879], [6.265, 3.812, 5.602], [6.689, 3.366, 10.876], [1.066, 7.154, 10.242], [0.049, 7.833, 7.898], [7.901, 2.528, 10.207], [2.859, 7.511, 6.497], [10.011, 8.957, 14.095], [9.984, 9.557, 5.898], [7.283, 2.827, 14.58], [9.77, 0.587, 6.39], [8.782, 3.594, 23.942], [1.789, 8.845, 23.949], [7.033, 10.259, 24.428], [3.533, 1.199, 25.956], [8.784, 4.928, 20.249], [3.501, 0.832, 19.935], [1.66, 3.682, 21.774], [5.284, 2.346, 25.53], [7.109, 9.62, 18.689], [3.55, 4.255, 22.305], [3.538, 8.89, 25.908], [0.192, 0.784, 20.566], [0.109, 9.992, 22.302], [1.786, 6.123, 24.14], [7.035, 6.45, 25.952], [8.632, 7.537, 19.815], [7.034, 5.009, 24.426], [1.785, 3.595, 23.945], [5.536, 8.172, 16.736], [5.287, 3.592, 23.944], [3.534, 10.258, 24.431], [5.611, 7.466, 19.731], [8.784, 8.843, 23.946], [7.049, 6.103, 20.362], [0.036, 6.449, 25.954], [5.283, 0.872, 24.142], [7.035, 1.2, 25.952], [5.015, 1.807, 20.872], [8.655, 8.745, 17.856], [10.477, 4.838, 22.353], [8.783, 2.346, 25.527], [3.536, 3.641, 25.902], [3.516, 10.024, 22.322], [1.787, 7.594, 25.532], [1.785, 0.873, 24.141], [0.034, 1.201, 25.954], [3.536, 6.448, 25.952], [1.82, 9.907, 20.205], [8.061, 1.12, 16.477], [3.002, 1.452, 15.441], [0.034, 10.26, 24.43], [3.535, 5.009, 24.426], [8.808, 8.732, 21.715], [10.322, 2.337, 21.784], [5.395, 3.478, 21.864], [0.012, 6.114, 19.965], [6.996, 4.844, 22.215], [10.095, 4.124, 14.285], [3.388, 8.684, 18.391], [5.285, 7.595, 25.528], [1.785, 2.346, 25.53], [0.034, 8.891, 25.905], [5.192, 8.552, 21.842], [5.644, 5.735, 15.852], [2.094, 1.904, 20.861], [8.784, 0.87, 24.14], [1.937, 8.663, 21.898], [5.283, 8.843, 23.943], [6.851, 0.709, 20.477], [7.059, 7.477, 21.875], [5.285, 6.121, 24.137], [0.178, 7.588, 21.416], [7.032, 8.892, 25.902], [5.158, 3.327, 16.822], [7.035, 3.643, 25.904], [3.509, 7.487, 21.765], [0.032, 3.642, 25.901], [0.034, 5.01, 24.427], [8.785, 7.595, 25.531], [8.785, 6.122, 24.14], [1.57, 4.993, 20.333], [8.809, 3.631, 21.858], [3.217, 7.585, 11.612], [4.711, 4.412, 18.361], [1.621, 9.424, 18.074], [8.887, 2.273, 17.755], [2.103, 9.935, 13.844], [3.796, 2.712, 18.711], [4.95, 0.397, 18.138], [10.483, 2.162, 16.332], [0.896, 3.088, 15.077], [5.274, 8.832, 18.427], [6.47, 5.323, 18.247], [1.086, 7.387, 18.519], [0.168, 5.061, 18.066], [7.47, 5.482, 16.521], [8.288, 3.971, 13.52], [7.284, 2.303, 21.726], [7.509, 1.982, 18.987], [8.032, 8.571, 12.037], [5.318, 4.645, 20.217], [1.508, 5.878, 17.192], [8.462, 6.807, 17.242], [8.117, 9.077, 13.999], [3.378, 5.605, 17.91], [10.257, 9.801, 18.502], [7.603, 0.373, 13.966], [5.007, 7.251, 14.948], [8.412, 3.93, 17.01], [1.272, 8.353, 14.542], [8.258, 9.002, 15.922], [1.548, 2.055, 13.59], [4.222, 1.64, 16.928], [9.211, 2.653, 12.425], [8.797, 10.432, 20.602], [4.866, 6.334, 13.262], [10.209, 2.022, 19.049], [1.967, 4.304, 16.009], [6.948, 9.991, 22.238], [2.488, 0.674, 18.031], [1.29, 9.321, 16.298], [5.093, 9.89, 20.312], [6.357, 8.309, 14.19], [1.04, 7.307, 12.972]]}, "structure_after_r2SCAN": {"cell_angstrom": [10.5, 10.5, 31.0], "elements": "O O O O O O Si O Si Si Si O O O O O Si Si Si O O O O O O Si Si Si O O O Si O O O O Si O O O O Si O O O O Si Si O O Si Si O O Si O O O O O Si Si Si Si O O O Si O O O Si O O Hf O O Hf Hf Hf O O O Hf O O O O Hf O O O Hf O O Hf O O O O Hf O Hf O O Hf O O O O O O Hf Hf Hf O Hf Hf O O O Hf Hf O Hf O O O Hf O Hf O O O O O O O O Hf Hf O O Hf O Ta Ta Ta O O O O Ta Ta O O O Ta Ta O O O O Ta O Ta O O O Ta O Ta O O Ta O O O O O O O O O O O", "tags": "010001100100101110101101100111011110100001101111011100001100000110101010222211121121122122122121222111221222211122111111122211121211212121222211111111111111111111111111111111111111111111", "positions_angstrom": [[2.609, 7.785, 8.081], [7.314, 4.542, 11.73], [5.663, 5.964, 8.298], [4.306, 8.141, 6.133], [8.296, 1.01, 5.969], [7.794, 5.66, 14.438], [6.87, 1.435, 14.986], [8.242, 5.737, 7.293], [5.286, 4.387, 8.232], [9.319, 2.303, 10.848], [10.488, 8.053, 6.247], [6.395, 3.799, 7.222], [3.378, 2.974, 11.293], [2.153, 3.563, 5.513], [5.625, 3.685, 9.642], [1.168, 9.634, 9.409], [2.954, 4.459, 10.889], [8.825, 5.439, 5.806], [1.254, 8.086, 8.924], [3.838, 4.085, 7.57], [4.793, 0.905, 10.14], [4.206, 5.474, 10.716], [0.274, 1.742, 5.802], [6.909, 9.774, 9.884], [3.812, 0.964, 12.724], [6.728, 1.001, 6.3], [0.624, 3.317, 6.047], [2.483, 1.037, 13.648], [7.71, 7.172, 9.555], [9.969, 0.841, 10.58], [6.477, 1.127, 7.927], [5.798, 0.161, 9.081], [2.992, 7.849, 14.733], [5.593, 7.759, 10.916], [5.85, 2.448, 11.904], [6.797, 8.0, 7.317], [1.002, 3.292, 9.087], [1.538, 8.068, 5.729], [9.853, 0.628, 7.997], [2.889, 5.972, 6.057], [6.051, 10.086, 5.876], [1.68, 6.826, 11.611], [1.466, 1.727, 9.1], [4.785, 4.361, 5.153], [1.952, 5.235, 11.912], [2.15, 4.318, 9.513], [4.444, 1.772, 11.472], [0.375, 0.523, 9.26], [9.567, 6.902, 5.509], [10.273, 3.414, 10.14], [7.083, 8.298, 10.586], [4.49, 6.83, 11.577], [9.976, 4.324, 5.477], [4.895, 9.647, 8.197], [7.15, 6.618, 8.11], [6.222, 2.207, 5.316], [5.328, 1.229, 15.403], [0.549, 6.983, 15.535], [7.487, 4.775, 5.044], [0.604, 3.731, 7.601], [3.409, 4.463, 6.036], [5.507, 8.925, 6.879], [6.265, 3.812, 5.602], [6.67, 3.331, 10.812], [1.022, 7.085, 10.163], [0.049, 7.833, 7.898], [7.854, 2.457, 10.151], [2.859, 7.511, 6.497], [9.795, 9.169, 13.9], [9.984, 9.557, 5.898], [7.159, 2.96, 14.441], [9.77, 0.587, 6.39], [8.441, 3.735, 23.67], [1.448, 8.986, 23.677], [6.692, 10.4, 24.156], [3.192, 1.34, 25.684], [8.468, 5.104, 19.993], [3.178, 1.016, 19.669], [1.331, 3.848, 21.503], [4.943, 2.487, 25.258], [6.801, 9.78, 18.476], [3.217, 4.416, 22.034], [3.197, 9.031, 25.636], [-0.119, 0.937, 20.317], [-0.211, 10.147, 22.042], [1.445, 6.264, 23.868], [6.694, 6.59, 25.68], [8.308, 7.719, 19.565], [6.693, 5.149, 24.154], [1.444, 3.736, 23.673], [5.273, 8.325, 16.526], [4.946, 3.733, 23.671], [3.193, 10.399, 24.159], [5.293, 7.636, 19.51], [8.443, 8.984, 23.674], [6.72, 6.245, 20.113], [-0.305, 6.59, 25.682], [4.942, 1.012, 23.87], [6.694, 1.341, 25.68], [4.701, 1.985, 20.577], [8.354, 8.883, 17.688], [10.142, 4.993, 22.091], [8.442, 2.487, 25.255], [3.195, 3.782, 25.63], [3.178, 10.18, 22.058], [1.446, 7.735, 25.26], [1.444, 1.014, 23.869], [-0.307, 1.342, 25.682], [3.195, 6.588, 25.68], [1.51, 10.071, 19.947], [7.824, 1.159, 16.272], [2.724, 1.624, 15.201], [-0.306, 10.401, 24.158], [3.194, 5.149, 24.154], [8.483, 8.886, 21.452], [9.987, 2.507, 21.484], [5.062, 3.64, 21.586], [-0.305, 6.275, 19.675], [6.661, 4.999, 21.949], [10.017, 4.348, 14.02], [3.087, 8.825, 18.154], [4.944, 7.736, 25.256], [1.444, 2.487, 25.258], [-0.307, 9.032, 25.633], [4.869, 8.706, 21.57], [5.441, 5.908, 15.674], [1.78, 2.079, 20.594], [8.443, 1.011, 23.868], [1.616, 8.815, 21.63], [4.942, 8.984, 23.671], [6.534, 0.875, 20.202], [6.748, 7.635, 21.627], [4.944, 6.261, 23.865], [-0.142, 7.753, 21.137], [6.691, 9.033, 25.63], [4.933, 3.498, 16.567], [6.694, 3.784, 25.632], [3.186, 7.646, 21.506], [-0.309, 3.783, 25.629], [-0.307, 5.151, 24.155], [8.444, 7.736, 25.259], [8.444, 6.263, 23.868], [1.247, 5.169, 20.079], [8.48, 3.798, 21.591], [3.086, 7.644, 11.594], [4.459, 4.608, 18.065], [1.332, 9.571, 17.834], [8.652, 2.38, 17.483], [1.878, 10.063, 13.607], [3.508, 2.902, 18.409], [4.67, 0.555, 17.876], [10.208, 2.324, 16.0], [0.742, 3.201, 14.803], [4.968, 9.001, 18.196], [6.233, 5.499, 18.048], [0.783, 7.542, 18.263], [-0.102, 5.191, 17.811], [7.261, 5.631, 16.313], [8.191, 4.091, 13.38], [6.96, 2.472, 21.438], [7.271, 2.127, 18.728], [7.897, 8.494, 11.976], [4.997, 4.802, 19.951], [1.245, 6.006, 16.942], [8.262, 6.927, 17.074], [7.873, 9.187, 13.837], [3.113, 5.801, 17.651], [9.954, 9.949, 18.244], [7.378, 0.485, 13.763], [4.786, 7.414, 14.721], [8.15, 4.048, 16.805], [1.016, 8.496, 14.304], [7.989, 9.026, 15.716], [1.382, 2.184, 13.276], [3.968, 1.819, 16.681], [9.063, 2.629, 12.407], [8.485, 10.586, 20.349], [4.82, 6.382, 13.092], [9.987, 2.145, 18.754], [1.748, 4.43, 15.79], [6.609, 10.152, 21.959], [2.203, 0.826, 17.776], [1.067, 9.457, 16.053], [4.749, 10.063, 20.059], [6.001, 8.608, 13.958], [0.782, 7.347, 12.806]]}, "run_times": ["melt and quench of 2 cells with the learned potential PET-MAD, 64 runs (186 atoms): 2,757 to 5,511 s each on 4 vCPUs (AMD EPYC, Intel Xeon).", "r²SCAN relaxation, 128 runs (186 atoms): 140 to 1,916 s each on 16 vCPUs (AMD EPYC, Intel Xeon).", "HSE06 single point, 4 runs (186 atoms): 699 to 1,373 s each on 16 vCPUs (AMD EPYC, Intel Xeon)."]}